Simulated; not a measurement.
{"formula": "CsAuF6", "space_group": "R-3", "property": "surface energy and band edges", "of": {"face": "(1 0 -1 1)", "termination": "half a plane of Cs, with F at 0.99 Å beneath it as cut"}, "method": {"name": "r²SCAN on a slab", "program": "dft"}, "notes": ["The cut leaves half of one plane on each side, and a face that ends in a whole plane can have very different values.", "The cut breaks 21.8 Cs–F (3.11 to 3.25 Å) bonds per nm², for the two new faces together.", "The slab is bare and stoichiometric. A learned potential (PET-OMat) chose its cut and starting positions, from which r²SCAN relaxed it.", "The values leave out spin–orbit coupling.", "The remaining notes are on the crystal's structure and ground state.", "In our tests on compounds of Rh, Ir, Pd, Pt or Au with oxygen or a halogen, the gap in r²SCAN was typically 30 to 50% narrower than HSE06's, which may itself be too wide.", "With spin–orbit coupling a gap in r²SCAN is usually too narrow, so it needn't be nearer the real one than the gap without."], "caution": "Some of these results are doubtful; see the notes after them.", "values": {"surface_energy_J_per_m2": null, "ionisation_energy_eV": null, "electron_affinity_eV": null}, "structure": {"cell": {"a": 7.864, "c": 7.968}, "sites": [["Cs", "3a", 0, 0, 0], ["Au", "3b", 0, 0, 0.5], ["F", "18f", 0.0496, 0.2165, 0.6411]], "relaxed_in": "r²SCAN", "starting_structure": "a calculated one from the Materials Cloud three-dimensional crystals database, as copied in the data set Massive Atomic Diversity", "slab": {"atoms": 48, "thickness_A": 15.5, "surface_cell": {"a": 6.99, "b": 7.86, "gamma": 90.0}}}, "ground_state": {"method": "r²SCAN", "program": "dft", "energy_above_hull_meV_per_atom": 0, "magnetic_order": "none"}, "notes_on_the_results": {"notes": ["More than 3.5 Å below the face, neighbouring atoms move 0.5 Å against each other as the slab relaxes, so it may no longer be a piece of this crystal. So its figures are unreliable, and none is given as a value."], "on_the_method": {"known_error": "None applies, since it gives no value."}}, "run_times": {"this_property": ["The learned potential PET-OMat, first guess at the structure, which DFT may not use (8 atoms): 13 s on 4 vCPUs (AMD EPYC).", "The learned potential PET-OMat, screening and relaxations of candidate slabs, 3 runs (at most 128 atoms): from 88 s (1 face) to 9.0 min (14 faces) on 16 vCPUs (AMD EPYC), summing to 12 min.", "r²SCAN relaxation in a fixed cell, 5 runs (cell with vacuum): from 18 s (40 atoms, 12 k-points, 4 steps) to 89 s (64 atoms, 9 k-points, 6 steps) on 16 vCPUs, summing to 4.0 min.", "r²SCAN single point, 6 runs (cell with vacuum): from 6 s (24 atoms, 12 k-points) to 35 s (64 atoms, 9 k-points) on 16 vCPUs, summing to 2.0 min.", "r²SCAN single point, 4 runs: from 11 s (8 atoms, 84 k-points) to 24 s (24 atoms, 6 k-points, cell with vacuum) on 4 vCPUs (Intel Xeon), summing to 69 s.", "r²SCAN single point with band energies, 2 runs (cell with vacuum): 31 s (40 atoms, 12 k-points, bands at 29 k-points) and 66 s (64 atoms, 9 k-points, bands at 20 k-points) on 16 vCPUs (Intel Xeon).", "r²SCAN single point with band energies, 2 runs (8 atoms, bands at 1 k-point): 6 s (81 k-points) and 6 s (54 k-points) on 4 vCPUs (Intel Xeon).", "HSE06 single point with band energies (8 atoms, 81 k-points, bands at 2 k-points): 11 s on 16 vCPUs (Intel Xeon).", "HSE06 single point, 2 runs (cell with vacuum): 34 s (24 atoms, 6 k-points) and 68 s (40 atoms, 4 k-points) on 16 vCPUs (Intel Xeon).", "Together these used 5.9 vCPU-hours.", "These runs were for 3 cuts of its faces together."]}}